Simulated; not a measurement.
{"formula": "La2Ti3O9", "space_group": "P6_3/m", "property": "band gap under pressure", "method": {"name": "r²SCAN, from cells of slightly less and more volume with the shape and atoms relaxed, at 0 K", "program": "dft", "known_error": "In our tests of r²SCAN on nine mostly stiff crystals without moments, the gap's dE/d ln V was on average 1.0 eV from the measured one and its dE/dP 7 meV per GPa, though a soft crystal's error per GPa can be many times that."}, "notes": ["The remaining notes are on the crystal's structure and ground state.", "In a wide-gap oxide of Ti, V, Nb, Ta, Mo or W, the gap in r²SCAN is typically 0 to 15% below the measured edge of absorption, by our tests."], "caution": "Some of these results are doubtful; see the notes after them.", "structure": {"cell": {"a": 6.924, "c": 10.632}, "sites": [["La", "4f", "1/3", "2/3", 0.0452], ["Ti", "6h", 0.3094, 0.0789, 0.25], ["O", "6h", 0.076, 0.7937, 0.25], ["O", "12i", 0.0642, 0.6202, 0.61]], "relaxed_in": "r²SCAN", "starting_structure": "a calculated one from the Materials Project"}, "values": {"gap_slope_with_pressure_meV_per_GPa": -22.9, "gap_slope_with_log_volume_eV": 1.12, "least_direct_gap_slope_with_log_volume_eV": null, "hydrostatic_bulk_modulus_GPa": 48.7}, "ground_state": {"method": "r²SCAN", "program": "dft", "energy_above_hull_meV_per_atom": 139, "band_gap_eV": 4.37, "magnetic_order": "none"}, "notes_on_the_results": {"notes": ["With 2% less and more volume (steps of 0.02 in ln V), and the shape and atoms relaxed, the pressure changes by +1.04 and −0.90 GPa, which is a bulk modulus of 48.7 GPa. Each 1% of volume changes a by 0.29% and c by 0.43%.", "The r²SCAN gap changes by −24 meV when squeezed and by +21 meV when stretched, so dE/d ln V is 1.12 eV and dE/dP is −22.9 meV per GPa.", "The least direct gap changes by −16 meV when squeezed and by −1 meV when stretched. Those make no single slope. The squeezed side alone gives a dE/d ln V of 0.78 eV and the stretched side −0.07, and neither counts as a result.", "In this method a strain lowers the structure's energy, so it is mechanically unstable, and these results are for it with its symmetry kept.", "The remaining notes are on the crystal's structure and ground state.", "Another structure of this formula, one from the Materials Project in space group C2, lies 109 meV per atom below the crystal."]}, "run_times": {"this_property": ["r²SCAN relaxation in a fixed cell, 5 runs (28 atoms, 144 k-points): from 35 s (4 steps) to 47 s (3 steps) on 16 vCPUs (Intel Xeon), summing to 3.3 min.", "r²SCAN single point with band energies, 3 runs (28 atoms, 48 k-points, bands at 43 k-points): 17 to 26 s each on 16 vCPUs (Intel Xeon), summing to 65 s.", "Together these used 70 vCPU-minutes."]}}